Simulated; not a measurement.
{"series": "Permittivity and gap: perovskite BaTiO₃ with 1 Al for Ti and 1 M for Ti in 8 formula units, in the lowest arrangement found, stress-free", "what_changes": "M", "about": "These values are gathered from the members' own records, and the series may have further members that aren't given here. A pair of members is compared in the methods that have both. The methods disagree on it if two put it in opposite orders, each by more than any stated margin, and it's otherwise too close to tell if one is within that margin. Signs are counted likewise. A percentage is null where the mean size is within the margin. Agreement between methods doesn't show that they're right.", "quantities": [{"quantity": "1000 over the mean static permittivity", "methods_and_checks": ["DFT in VASP at 0 K, in small ordered cells, from structures that the learned potential PET-MAD proposed. Each functional has its own relaxations. A ferroelectric cell's permittivity is that of one frozen domain. So a dopant or strain that makes it more polar can lower it here, and yet raise it at room temperature, by bringing the Curie point nearer. No such permittivity has a check against measurements. Of the checks against measurements that bear on such cells, r²SCAN+rVV10 passed 2 and missed 3, as the members' records say. It missed the check of changes with doping and alloying. A doped cell is one arrangement in one shape of cell, either of which can decide the sign of a change."], "members": [{"member": "Nb", "note": "As the cell repeats, its added Nb and Al atoms form endless rows of sites under 4 Å apart. By formal charges, its ions' shifts give a polarisation in µC/cm² of 14.5 in r²SCAN+rVV10, 14 in PBEsol and 10 in the LDA. Its own record lists a doubt.", "r²SCAN+rVV10": 14.8, "PBEsol": 13.9, "LDA": 10.6}, {"member": "Ta", "note": "As the cell repeats, its added Ta and Al atoms form endless rows of sites under 4 Å apart. By formal charges, its ions' shifts give a polarisation in µC/cm² of 14.2 in r²SCAN+rVV10, 13.7 in PBEsol and 9.9 in the LDA. Its own record lists a doubt.", "r²SCAN+rVV10": 16.9, "PBEsol": 15.4, "LDA": 11.2}], "agreement": {"margin": 0.4, "all methods": {"on_each_member's_sign": {"agree": 2, "disagree": 0}, "on_each_pair's_order": {"agree": 1, "disagree": 0}}, "PBEsol against r²SCAN+rVV10": {"on_each_member's_sign": {"agree": 2, "disagree": 0}, "on_each_pair's_order": {"agree": 1, "disagree": 0}, "mean_difference": -1.2, "mean_absolute_difference_as_percent_of_the_mean_size": 7.6, "mean_absolute_difference_in_changes_between_members_as_percent_of_their_mean_size": 28.6}, "LDA against r²SCAN+rVV10": {"on_each_member's_sign": {"agree": 2, "disagree": 0}, "on_each_pair's_order": {"agree": 1, "disagree": 0}, "mean_difference": -4.95, "mean_absolute_difference_as_percent_of_the_mean_size": 31.2, "mean_absolute_difference_in_changes_between_members_as_percent_of_their_mean_size": 71.4}}}, {"quantity": "the permittivity between fields of ±1 MV/cm along the most polarisable axis", "methods_and_checks": ["DFT in VASP at 0 K, in small ordered cells, from structures that the learned potential PET-MAD proposed. Each functional has its own relaxations. Of the checks against measurements that bear on such cells, r²SCAN+rVV10 passed none and missed 1, as the members' records say. A doped cell is one arrangement in one shape of cell, either of which can decide the sign of a change."], "members": [{"member": "Nb", "note": "As the cell repeats, its added Nb and Al atoms form endless rows of sites under 4 Å apart. The field switches it in every functional. Its own record lists a doubt.", "r²SCAN+rVV10": 121.0, "PBEsol": 122.0, "LDA": 168.0}, {"member": "Ta", "note": "As the cell repeats, its added Ta and Al atoms form endless rows of sites under 4 Å apart. The field switches it in every functional. Its own record lists a doubt.", "r²SCAN+rVV10": 108.0, "PBEsol": 108.0, "LDA": 160.0}], "agreement": {"margin": 3.6, "all methods": {"on_each_member's_sign": {"agree": 2, "disagree": 0}, "on_each_pair's_order": {"agree": 1, "disagree": 0}}, "PBEsol against r²SCAN+rVV10": {"on_each_member's_sign": {"agree": 2, "disagree": 0}, "on_each_pair's_order": {"agree": 1, "disagree": 0}, "mean_difference": 0.5, "mean_absolute_difference_as_percent_of_the_mean_size": 0.4, "mean_absolute_difference_in_changes_between_members_as_percent_of_their_mean_size": 7.7}, "LDA against r²SCAN+rVV10": {"on_each_member's_sign": {"agree": 2, "disagree": 0}, "on_each_pair's_order": {"agree": 1, "disagree": 0}, "mean_difference": 49.5, "mean_absolute_difference_as_percent_of_the_mean_size": 43.2, "mean_absolute_difference_in_changes_between_members_as_percent_of_their_mean_size": 38.5}}}, {"quantity": "the gap, in eV", "methods_and_checks": ["DFT in VASP at 0 K, in small ordered cells, from structures that the learned potential PET-MAD proposed. Each functional has its own relaxations, but for the hybrids and any G₀W₀, which are on the r²SCAN+rVV10 structures. Of the checks against measurements that bear on such cells, HSE06 passed 1 and missed none, as the members' records say. A doped cell is one arrangement in one shape of cell, either of which can decide the sign of a change."], "members": [{"member": "Nb", "note": "As the cell repeats, its added Nb and Al atoms form endless rows of sites under 4 Å apart. Its own record lists a doubt.", "r²SCAN+rVV10": 2.24, "PBEsol": 1.88, "LDA": 1.79, "HSE06": 3.31, "dielectric-dependent hybrid": 3.37}, {"member": "Ta", "note": "As the cell repeats, its added Ta and Al atoms form endless rows of sites under 4 Å apart. Its own record lists a doubt.", "r²SCAN+rVV10": 2.35, "PBEsol": 1.99, "LDA": 1.9, "HSE06": 3.45, "dielectric-dependent hybrid": 3.52}], "agreement": {"margin": 0.02, "all methods": {"on_each_member's_sign": {"agree": 2, "disagree": 0}, "on_each_pair's_order": {"agree": 1, "disagree": 0}}, "PBEsol against r²SCAN+rVV10": {"on_each_member's_sign": {"agree": 2, "disagree": 0}, "on_each_pair's_order": {"agree": 1, "disagree": 0}, "mean_difference": -0.36, "mean_absolute_difference_as_percent_of_the_mean_size": 15.7, "mean_absolute_difference_in_changes_between_members_as_percent_of_their_mean_size": 0.0}, "LDA against r²SCAN+rVV10": {"on_each_member's_sign": {"agree": 2, "disagree": 0}, "on_each_pair's_order": {"agree": 1, "disagree": 0}, "mean_difference": -0.45, "mean_absolute_difference_as_percent_of_the_mean_size": 19.6, "mean_absolute_difference_in_changes_between_members_as_percent_of_their_mean_size": 0.0}, "HSE06 against r²SCAN+rVV10": {"on_each_member's_sign": {"agree": 2, "disagree": 0}, "on_each_pair's_order": {"agree": 1, "disagree": 0}, "mean_difference": 1.08, "mean_absolute_difference_as_percent_of_the_mean_size": 47.3, "mean_absolute_difference_in_changes_between_members_as_percent_of_their_mean_size": 27.3}, "dielectric-dependent hybrid against r²SCAN+rVV10": {"on_each_member's_sign": {"agree": 2, "disagree": 0}, "on_each_pair's_order": {"agree": 1, "disagree": 0}, "mean_difference": 1.15, "mean_absolute_difference_as_percent_of_the_mean_size": 50.1, "mean_absolute_difference_in_changes_between_members_as_percent_of_their_mean_size": 36.4}}}]}